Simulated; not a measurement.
{"formula": "Zr4Al11Si", "space_group": "Pmmm", "property": "Bader charges", "method": {"name": "r²SCAN, with Bader's analysis of the density", "program": "our DFT code", "known_error": "In our tests on over 100 crystals, our DFT code's and VASP's mean charges of an element differed by 0.01 e in the median, and by about 0.3 e at most, in perchlorates, where our DFT code's match a calculation with all the electrons."}, "notes": ["Sites are numbered by element in the order of the structure's list, and are given only where an element's atoms differ by 0.05 e or more.", "A Bader charge is not an oxidation state: in a salt it's usually smaller, and in an alloy it also counts how the atoms share the space.", "Our own script averages the atoms' charges, and gives any maximum of the density on a bond between two like atoms of a non-metal or metalloid to those atoms.", "Electrons between the atoms, as in an electride, count as an atom's unless the density has a maximum there."], "structure": {"cell": {"a": 3.967, "b": 4.007, "c": 17.131}, "sites": [["Zr", "2q", 0, 0, 0.1207], ["Zr", "2t", 0.5, 0.5, 0.3855], ["Al", "1b", 0.5, 0, 0], ["Al", "1d", 0.5, 0, 0.5], ["Al", "1e", 0, 0.5, 0], ["Al", "2q", 0, 0, 0.3715], ["Al", "2r", 0, 0.5, 0.2507], ["Al", "2s", 0.5, 0, 0.2508], ["Al", "2t", 0.5, 0.5, 0.1244], ["Si", "1g", 0, 0.5, 0.5]], "relaxed_in": "r²SCAN", "starting_structure": "a calculated one from the Materials Project"}, "values": {"mean_charges_e": {"Zr": 0.86, "Al": -0.17, "Si": -1.56}, "charges_of_unlike_sites_e": {"Zr1": 0.81, "Zr2": 0.92, "Al1": -0.32, "Al2": 0.28, "Al3": -0.32, "Al4": -0.11, "Al5": -0.19, "Al6": -0.21, "Al7": -0.25}, "mean_basin_volumes_Å3": {"Zr": 16.2, "Al": 16.8, "Si": 22.6}}, "ground_state": {"method": "r²SCAN", "program": "our DFT code", "energy_above_hull_meV_per_atom": 20, "magnetic_order": "none"}, "run_times": {"this_property": ["Our DFT code, r²SCAN single point with Bader charges (16 atoms, 324 k-points): 14 s on 16 vCPUs (AMD EPYC)."]}}